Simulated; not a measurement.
{"title": "Cl* + H* → HCl(g), at the two atoms of one dimer (Si–Cl and Si–H) on Si₀.₂₅Ge₀.₇₅(001)-2×1", "sort": "recombinative desorption", "process": "epitaxy on Si₀.₂₅Ge₀.₇₅ from the vapour, or its doping, pretreatment or contamination", "equation": "Cl* + H* → HCl(g)", "surface": "Si₀.₂₅Ge₀.₇₅(001)-2×1: rows of dimers, eight to a cell. It is clean but for the reacting site. The site is the two atoms of one dimer (Si and Si), of which the first bears Cl and the second H. In the equation, * marks a group on the surface.", "series": [{"series": "recombinative desorption, as the crystal changes (reaction: Cl* + H* → HCl(g); face: (001)-2×1; cover of the other sites: none; site: the two atoms of one dimer)", "what_changes": "the crystal", "here": "Si₀.₂₅Ge₀.₇₅, at the two atoms of one dimer (Si–Cl and Si–H)"}, {"series": "recombinative desorption, as the reaction changes (crystal: Si₀.₂₅Ge₀.₇₅; face: (001)-2×1; cover of the other sites: none; site: the two atoms of one dimer)", "what_changes": "the reaction", "here": "Cl* + H* → HCl(g), at the two atoms of one dimer (Si–Cl and Si–H)"}, {"series": "recombinative desorption, as the cover of the other sites changes (reaction: Cl* + H* → HCl(g); crystal: Si₀.₂₅Ge₀.₇₅; face: (001)-2×1; at the two atoms of one dimer (Si–Cl and Si–H))", "what_changes": "the cover of the other sites", "here": "none"}, {"series": "recombinative desorption, as the site changes (reaction: Cl* + H* → HCl(g); crystal: Si₀.₂₅Ge₀.₇₅; face: (001)-2×1; cover of the other sites: none)", "what_changes": "the site", "here": "at the two atoms of one dimer (Si–Cl and Si–H)"}, {"series": "recombinative desorption, as the strain changes (reaction: Cl* + H* → HCl(g); crystal: Si₀.₂₅Ge₀.₇₅; face: (001)-2×1; cover of the other sites: none; at the two atoms of one dimer (Si–Cl and Si–H))", "what_changes": "the strain", "here": "none"}], "method": {"slab": "The slab has 7 atomic layers, and was built at the weighted mean of the r²SCAN+rVV10 lattice constants of Si and Ge. Its atoms are in one fixed random arrangement, apart from the site's, and other arrangements would give other values. Its lowest two layers are held, as is the underside's ending of H. The top's reconstruction and cover were chosen, and weren't tested against others. For this record DFT relaxed all but the 64 held atoms of the slab's 146 (Ge₈₃Si₂₉H₃₃Cl), in a periodic cell of 15.84 by 15.84 Å at 90° (2.51 nm²) that is 25 Å high.", "dft": "Plane-wave PAW DFT in our DFT code, with a cutoff of 510 eV (around which the plane waves fade out), the single k-point (0.25, 0.25), Gaussian smearing of 0.02 eV and a dipole correction. Each gas is one molecule in a box, at the same cutoff. Structures were converged on r²SCAN+rVV10's own forces, to 0.03 eV/Å unless a doubt says otherwise, by our optimiser, in which a learned potential only chooses the next point. Each energy is then a single point with a search for lower electronic states, magnetic ones included. The values in HSE06-D3(BJ), rev-vdW-DF2 and RPBE are such single points on r²SCAN+rVV10's structures, and not those methods' own minima or saddles. RPBE has no dispersion term, so can put a state that dispersion binds, as it does a large adsorbed molecule, far too high. The values on a finer k-mesh are single points on the same structures. VASP 6.6.1 repeated r²SCAN+rVV10's single points, with its own PAW datasets and a cutoff of 600 eV.", "search": "Paths were searched with the potential PET-MAD (PET-MAD-S 1.6, learned from r²SCAN without spin), with D3(BJ) added. From 3 choices of reacting atoms it relaxed 283 poses with the bonds half made, tried to climb from 3 of them to saddles, and drove the bonds from 30 other starts, and found 23 paths, repeats included. 2 of the lowest paths were then tried in DFT. The record gives one that runs downhill from the gas if there is one, and otherwise the lowest, preferring those without side reactions. A lower path, or another reaction altogether, may exist.", "zero_point_terms": "They are harmonic, from the vibrations of 8 atoms at and around the reacting bonds, with all the others held. Each is for r²SCAN+rVV10's own states, and needn't suit a method whose value is between others."}, "known_errors": ["This sort of step missed our check against measurements. Against 6 measured barriers to the desorption of H₂ from Si, Ge and diamond, and of HCl and HBr from Ge, with zero-point terms added and the lowest of our mechanisms for each, r²SCAN+rVV10 was off by 0.33 eV on average (15% of their mean size), and too high in 4. On the same structures the error was 0.34 eV (15%) in HSE06-D3(BJ), 0.43 eV (19%) in rev-vdW-DF2, 0.49 eV (21%) in RPBE. Of 8 differences over 0.3 eV between those cases, r²SCAN+rVV10 had the right sign in 8, and was off by 0.63 eV (39%) on average. Most of the references rest on desorption peaks with an assumed prefactor, and are uncertain by about 15%. The largest misses, on diamond, are each for one mechanism. ", "In 94 random steps of this kind, a second search with two to four times the tries found a path more than 0.1 eV lower, or one with no barrier, in 6, where barriers averaged 1.0 eV. Six slower ones hadn't ended, and neither search can find a mechanism that wasn't among its routes.", "On our structures, mostly of non-metals, VASP's single points repeated 133 of r²SCAN+rVV10's barriers to 0.008 eV on average (1% of their mean size), and 159 reaction energies to 0.012 eV (1%). A finer k-mesh moved such values by under 0.01 eV on average (under 1%), and by 0.17 eV at most.", "Energies are electronic ones, extrapolated to no smearing, with no zero-point, thermal or entropy terms and no spin–orbit coupling. They hold for this slab and coverage, and the slab's size wasn't varied for this case."], "doubts": ["Some of these results are doubtful; see the notes after them."], "reacting_bonds": {"site_and_mechanism": "the two groups join and leave", "bonds_to_form": ["Cl146–H145"], "bonds_to_break": ["Si12–H145"], "bonds_free_to_break_or_stay": ["Si11–Cl146"]}, "outcome": "No saddle was found. The atoms were dragged into the product's bonding, and fell out of it when they were let go. So as far as it was followed, the step needs only the rise to the products apart. The rest of the way to the gas wasn't calculated.", "values": [{"quantity": "rise with no saddle", "definition": "The energy of the products apart less that of the surface before the step. r²SCAN+rVV10 found no saddle on the way. The other methods didn't test for one.", "eV": {"r²SCAN+rVV10": 2.88, "HSE06-D3(BJ)": 2.79, "rev-vdW-DF2": 2.56, "RPBE": 2.24, "r²SCAN+rVV10 on a finer k-mesh": 2.88, "r²SCAN+rVV10 in VASP": 2.88}, "agreement": "The slab's 3 methods with dispersion span 0.32 eV, or 11% of r²SCAN+rVV10's value.", "zero_point_term_to_add_eV": {"r²SCAN+rVV10": -0.08}}, {"quantity": "reaction energy", "definition": "The energy of the products apart less that of the surface before the step. It's negative where the step releases energy. The surface after is the lowest of 3 relaxed forms.", "eV": {"r²SCAN+rVV10": 2.88, "HSE06-D3(BJ)": 2.79, "rev-vdW-DF2": 2.56, "RPBE": 2.24, "r²SCAN+rVV10 on a finer k-mesh": 2.88, "r²SCAN+rVV10 in VASP": 2.88}, "agreement": "The slab's 3 methods with dispersion agree on the sign, and span 0.32 eV, or 11% of r²SCAN+rVV10's value. RPBE, without dispersion, has the same sign as r²SCAN+rVV10.", "zero_point_term_to_add_eV": {"r²SCAN+rVV10": -0.08}}], "notes": ["HSE06-D3(BJ)'s values are less sure, since the program warned of the surface before the step and the surface after the step (dispersion reference change)."], "states": {"about": "All of these are r²SCAN+rVV10's, unless a key names another method. An atom's number is its place in the cell, and a bonded neighbour is any atom within about 1.3 times the sum of the covalent radii, which at a saddle can be a mere contact. Energies count from the surface before the step, with any arriving gas far away. Stiff vibrations are the harmonic ones above 1300 cm⁻¹, of the atoms around the reacting bonds alone. Bader's charges are left out where their basins were doubtful, and on a slab with covalent bonds between like atoms, where their signs can mislead. Löwdin's are on another scale, and are too positive by the electrons that their orbitals miss, as their mean shows. A slab's gap and edges are those of the whole thin slab at its k-points, surface states and underside included, so they aren't the material's own. Those points omit Γ, so they can overstate even the slab's gap, and serve only to compare states. Where a molecule has no bound empty level, its LUMO is a state of its box. The dipole is the whole cell's, and is positive where its positive end is on top.", "in_order": [{"state": "the surface before the step", "is": "a minimum", "energy_eV": 0.0, "lengths_Å": {"Cl146–H145": 3.64, "Si12–H145": 1.49, "Si11–Cl146": 2.08}, "stiff_vibrations_per_cm": [2172], "bonded_neighbours_Å": {"Si11": "Cl146 2.08, Si12 2.41, Ge23 2.42, Ge27 2.42", "Si12": "H145 1.49, Ge28 2.40, Ge24 2.40, Si11 2.41", "H145": "Si12 1.49", "Cl146": "Si11 2.08"}, "loewdin_charges_e": {"Si11": 0.4, "Si12": 0.21, "H145": -0.04, "Cl146": -0.23, "mean of all atoms": 0.03}, "gap_eV": {"r²SCAN+rVV10": 0.73, "HSE06-D3(BJ)": 1.09}, "band_edges_from_the_vacuum_eV": {"r²SCAN+rVV10": {"highest_filled": -5.27, "lowest_empty": -4.54}, "HSE06-D3(BJ)": {"highest_filled": -5.39, "lowest_empty": -4.31}}, "dipole_e_Å": -0.26}, {"state": "the path's start", "is": "a minimum", "energy_eV": 0.0, "lengths_Å": {"Cl146–H145": 3.65, "Si12–H145": 1.49, "Si11–Cl146": 2.08}}, {"state": "the path's end", "is": "no minimum, but the point to which the atoms were dragged", "energy_eV": 2.73, "lengths_Å": {"Cl146–H145": 1.28, "Si12–H145": 3.3, "Si11–Cl146": 4.22}}, {"state": "the surface after the step", "is": "a minimum", "bonded_neighbours_Å": {"Si11": "Si12 2.33, Ge23 2.38, Ge27 2.40", "Si12": "Si11 2.33, Ge24 2.43, Ge28 2.43"}, "loewdin_charges_e": {"Si11": 0.25, "Si12": -0.08, "mean of all atoms": 0.03}, "gap_eV": {"r²SCAN+rVV10": 0.63, "HSE06-D3(BJ)": 0.99}, "band_edges_from_the_vacuum_eV": {"r²SCAN+rVV10": {"highest_filled": -5.17, "lowest_empty": -4.53}, "HSE06-D3(BJ)": {"highest_filled": -5.28, "lowest_empty": -4.29}}, "dipole_e_Å": -0.2}, {"state": "the leaving gas", "is": "a molecule of HCl", "lengths_Å": {"Cl146–H145": 1.28}, "stiff_vibrations_per_cm": [2973], "bonded_neighbours_Å": {"H145": "Cl146 1.28", "Cl146": "H145 1.28"}, "loewdin_charges_e": {"H145": 0.28, "Cl146": -0.19, "mean of all atoms": 0.05}, "homo_lumo_gap_eV": {"r²SCAN+rVV10": 7.78, "HSE06-D3(BJ)": 8.29}}]}, "structures": {"about": "Positions in Å of the reacting groups and the atoms that hold them, with the vacuum along +z. The slab is periodic in its plane, so two bonded atoms may be printed a cell apart. The minima and saddles are r²SCAN+rVV10's.", "the path's start": "Si11 8.66 7.96 15.21; Si12 11.07 7.95 15.25; Ge23 8.05 5.89 14.12; Ge24 11.82 6.00 14.06; Ge27 8.08 9.99 14.03; Ge28 11.77 9.86 13.98; H145 11.59 7.99 16.65; Cl146 7.98 8.01 17.18", "the surface after the step": "Si11 8.96 7.94 14.79; Si12 11.18 7.97 15.50; Ge23 8.03 5.84 14.16; Ge24 11.83 6.08 14.11; Ge27 8.06 10.04 14.04; Ge28 11.76 9.81 14.02"}, "notes_on_the_results": {"doubts": ["Another proposed path, which might be lower, came to nothing in DFT. The path has a hump, at which no saddle was found."]}, "run_times": ["relaxations with the learned potential PET-MAD and D3(BJ) (146 atoms): 94 s on 8 vCPUs (Intel Xeon).", "r²SCAN+rVV10 relaxation in our DFT code, with the learned potential PET-MAD choosing the steps, 10 runs (144 to 146 atoms): 99 to 769 s each on 16 vCPUs (AMD EPYC, Intel Xeon).", "r²SCAN+rVV10 single point in our DFT code, with a search for lower electronic states, 13 runs (144 to 146 atoms): 285 to 736 s each on 16 vCPUs (AMD EPYC).", "search for the step's paths with the learned potential PET-MAD and D3(BJ), 2 runs (146 atoms): 1,529 to 3,763 s each on 16 vCPUs (AMD EPYC, Intel Xeon).", "r²SCAN+rVV10 search for saddles and their ends in our DFT code, with the learned potential PET-MAD choosing the steps, 2 runs (146 atoms): 15,149 to 19,396 s each on 16 vCPUs (AMD EPYC, Intel Xeon).", "search for the lowest product with the learned potential PET-MAD and D3(BJ) (146 atoms): 171 s on 16 vCPUs (AMD EPYC).", "r²SCAN+rVV10 relaxation of a molecule in our DFT code, with the learned potential PET-MAD choosing the steps, 2 runs (2 atoms): 16 to 20 s each on 8 vCPUs (AMD EPYC, AMD EPYC 9755).", "r²SCAN+rVV10 single point of a molecule in our DFT code, with a search for lower electronic states, 4 runs (2 atoms): 20 to 32 s each on 8 vCPUs (AMD EPYC, AMD EPYC 9755).", "rev-vdW-DF2 single point of a molecule in our DFT code, with a search for lower electronic states, 2 runs (2 atoms): 17 to 25 s each on 8 vCPUs (AMD EPYC, AMD EPYC 9755).", "RPBE single point of a molecule in our DFT code, with a search for lower electronic states, 2 runs (2 atoms): 10 to 13 s each on 8 vCPUs (AMD EPYC, AMD EPYC 9755).", "HSE06-D3(BJ) single point of a molecule in our DFT code, with a search for lower electronic states, 2 runs (2 atoms): 18 to 26 s each on 8 vCPUs (AMD EPYC, AMD EPYC 9755).", "rev-vdW-DF2 single point in our DFT code, with a search for lower electronic states, 3 runs (144 to 146 atoms): 143 to 1,044 s each on 16 vCPUs (AMD EPYC, Intel Xeon).", "RPBE single point in our DFT code, with a search for lower electronic states, 3 runs (144 to 146 atoms): 109 to 239 s each on 16 vCPUs (AMD EPYC, Intel Xeon).", "HSE06-D3(BJ) single point in our DFT code, with a search for lower electronic states (146 atoms): 36 s on one H200.", "r²SCAN+rVV10 single point in our DFT code, with a search for lower electronic states, 3 runs (144 to 146 atoms): 459 to 1,642 s each on 60 vCPUs (Intel Xeon).", "HSE06-D3(BJ) single point in our DFT code, with a search for lower electronic states, 2 runs (144 atoms): 1,247 to 1,371 s each on 16 vCPUs (AMD EPYC).", "r²SCAN+rVV10 force constants by finite differences in our DFT code, 3 runs (144 to 146 atoms): 614 to 1,464 s each on 16 vCPUs (AMD EPYC, Intel Xeon 6975P-C).", "r²SCAN+rVV10 force constants by finite differences in our DFT code, 2 runs (2 atoms): 40 to 49 s each on 8 vCPUs (AMD EPYC, AMD EPYC 9755)."]}